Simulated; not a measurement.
{"formula": "C26H30N2NiO4P2S4", "space_group": "P-1", "property": "refractive index and optical absorption", "method": {"name": "r²SCAN+rVV10 by independent particles, moved to HSE06's gap, without excitons, local fields, phonons or spin–orbit coupling", "program": "dft", "known_error": "We have no test on magnets, and in our tests on 54 other crystals with direct gaps over 1.2 eV, it missed the refractive index measured below the gap by 3% on average."}, "notes": ["In a magnet one shift for all transitions is crude, and those within an ion's own shell, which colour many such crystals, are missing.", "The onsets share the error of HSE06's gap. In our tests on 44 magnetic insulators of 3d metals, HSE06 missed the measured gap, mostly an edge of absorption, by 0.7 eV on average, and was usually too wide.", "The remaining notes are on the crystal's structure and ground state.", "Without a U, the gap in r²SCAN+rVV10 of a compound with moments on an open d shell can be several times too narrow.", "r²SCAN+rVV10 can choose the wrong magnetic order, or give one to a crystal that really has none."], "caution": "The crystal's structure or ground state is in some doubt; see the notes after the results.", "structure": {"cell": {"a": 6.851, "b": 9.104, "c": 12.165, "alpha": 76.25, "beta": 75.37, "gamma": 82.26}, "sites": [["N", "2i", 0.1109, 0.1753, 0.045], ["H", "2i", -0.0022, 0.0976, 0.3282], ["H", "2i", 0.0595, 0.5133, 0.8454], ["H", "2i", 0.0569, 0.5523, 0.3917], ["H", "2i", 0.079, 0.7001, 0.5324], ["H", "2i", 0.1333, 0.9773, 0.4285], ["H", "2i", 0.1746, 0.7245, 0.9029], ["H", "2i", 0.2238, 0.9852, 0.2768], ["H", "2i", 0.3102, 0.498, 0.1337], ["H", "2i", 0.2905, 0.2626, 0.4524], ["H", "2i", 0.3976, 0.0734, 0.4543], ["H", "2i", 0.4077, 0.0947, -0.0048], ["H", "2i", 0.4596, 0.2837, 0.7549], ["H", "2i", 0.4322, 0.2085, 0.32], ["H", "2i", 0.4094, 0.4651, 0.3163], ["H", "2i", 0.4506, 0.7055, 0.9488], ["Ni", "1a", 0, 0, 0], ["C", "2i", 0.0154, 0.716, 0.9115], ["C", "2i", 0.0496, 0.4008, 0.1216], ["C", "2i", 0.0857, 0.4667, 0.624], ["C", "2i", 0.0888, 0.9904, 0.3468], ["C", "2i", 0.1592, 0.6082, 0.5824], ["C", "2i", 0.1925, 0.3479, 0.6868], ["C", "2i", 0.2555, 0.4065, 0.1096], ["C", "2i", 0.3093, 0.1819, 0.0328], ["C", "2i", 0.3408, 0.635, 0.6046], ["C", "2i", 0.3748, 0.3747, 0.7069], ["C", "2i", 0.3873, 0.2949, 0.0641], ["C", "2i", 0.4187, 0.1917, 0.4136], ["C", "2i", 0.449, 0.5173, 0.6667], ["P", "2i", 0.0824, 0.1705, 0.7507], ["O", "2i", 0.0305, 0.1347, 0.6381], ["O", "2i", 0.3986, 0.7775, 0.5633], ["S", "2i", 0.1759, 0.8076, 0.1303], ["S", "2i", 0.2762, 0.0143, 0.8192]], "relaxed_in": "r²SCAN+rVV10", "starting_structure": "a measured one from the Crystallography Open Database"}, "values": {"refractive_index_at_long_wavelengths": 1.82, "electronic_permittivity": 3.32, "refractive_index_at_589_nm": 1.87, "refractive_index_at_589_nm_by_polarisation": {"at 13° from c": 1.75, "at 49° from a": 1.91, "at 41° from a": 1.95}, "birefringence_at_long_wavelengths": 0.182, "birefringence_at_589_nm": 0.205, "abbe_number": 23, "onset_of_direct_absorption_at_1_per_μm_eV": 3.66, "onset_above_band_gap_eV": 0.21, "onset_of_direct_absorption_at_10_per_μm_eV": 4.45, "direct_absorption_at_589_nm_per_μm": 0, "efficiency_of_an_ideal_solar_cell_0.5_μm_thick_by_direct_absorption_percent": 0.5}, "ground_state": {"method": "r²SCAN+rVV10", "program": "dft", "energy_above_hull_meV_per_atom": 207, "magnetic_order": "ferromagnetic", "kind_of_order_is_decided_in_this_method": false}, "notes_on_the_results": {"notes": ["Every transition is moved up by 1.02 eV, which makes the least direct gap 3.45 eV, as in HSE06. That is also its band gap.", "The transition across r²SCAN+rVV10's least direct gap, at Γ, is weak: its Kane energy 2|p|²/m is 0.03 eV, as a mean over polarisations. The first transition at that point whose mean Kane energy is 1 eV or more lies 1.62 eV higher.", "Some polarisation reaches 1 per μm at 3.61 eV, and each has done so by 4.09 eV. But they don't all reach it at once until 4.31 eV.", "Up to 10 eV, the mean ε₂, smoothed by 0.1 eV, has peaks of 1.3 at 4.5 eV, 3.6 at 5.4 eV, 3.5 at 6.5 eV and 2.2 at 7.9 eV.", "The remaining notes are on the crystal's structure and ground state.", "Its volume ends 6% smaller than in the measured structure from which it began. The calculation leaves out thermal and zero-point expansion.", "The magnetic order is undecided, since the lowest states are too close to rank with confidence.", "The gap depends on the order: in r²SCAN+rVV10 and on the same k-points, another state, with opposed spins and no net moment, has a gap that is 0.05 eV wider."]}, "run_times": {"this_property": ["HSE06 single point with band energies (69 atoms, 12 k-points, bands at 6 k-points, spin-polarised): 49 s on 32 vCPUs (Intel Xeon).", "r²SCAN+rVV10 single point with independent-particle optics (69 atoms, 72 k-points, 286 bands, k·p interpolation between the k-points, spin-polarised): 4.1 min on 16 vCPUs (Intel Xeon).", "r²SCAN+rVV10 single point with independent-particle optics (69 atoms, 72 k-points, 1 k-point for the optics, 95 empty bands, spin-polarised): 3.5 min on 16 vCPUs (Intel Xeon).", "Together these used 2.5 vCPU-hours."]}}